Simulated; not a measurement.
{"formula": "SrMgRh4", "space_group": "F-43m", "property": "optical response and colour of a metal", "method": {"name": "r²SCAN", "program": "dft", "known_error": "In our tests on 21 metals, its reflectance near 633 nm missed the measured one by 4 percentage points in the median, but by 19 to 28 in copper, TiN and AuAl₂, and in an earlier test by 38 in VN."}, "notes": ["The spectrum is that of independent particles, without local fields or spin–orbit coupling. The free electrons' damping isn't calculated, but taken as 0.1 eV. The transitions between bands are smeared by 0.1 eV, and their lifetimes, which would smooth peaks and dips, are left out.", "A reflectance is a flat surface's at normal incidence, and the colour is that of its mirror reflection in daylight. They and ε are means over polarisations. The film is free-standing and has that mean ε, and the sunlight is AM1.5G. The sphere is far smaller than the wavelength, and a value for a range is a mean over photon energy.", "The lowest plasmon is taken as the first energy at which ε₁ rises through zero with an ε₂ under 2, or under 5 if that zero is sharp. The strongest peak of energy loss can lie far higher. Over 8 eV ε₁ often grazes zero, so the plasmon can be many eV wide, and another zero could have counted. Its energy hasn't been tested against measurement."], "values": {"unscreened_plasma_energy_of_free_electrons_eV": 4.78, "lowest_plasmon_eV": 9.59, "interband_onset_eV": null, "reflectance_percent": {"450 nm": 58, "550 nm": 67, "633 nm": 74, "650 nm": 76}, "permittivity_at_633_nm": {"ε1": -17, "ε2": 15}, "interband_ε2": {"0.5 eV": 65, "0.75 eV": 52, "1 eV": 59, "1.25 eV": 68, "1.5 eV": 38, "2 eV": 14, "3 eV": 11, "5 eV": 5.0}, "plasmonic_quality_−ε1/ε2_at_633_nm": 1.1, "colour_CIELAB": {"L*": 86, "a*": 2, "b*": 7, "C*": 7}, "sunlight_absorbed_by_an_opaque_piece_percent": 29, "daylight_through_a_10_nm_film_percent": 26, "absorption_of_a_small_sphere_in_water_um2_per_um3": {"400 to 700 nm": 17, "700 to 1350 nm": 2.4}, "mean_interband_ε2_from_800_to_2500_nm": 57}, "structure": {"cell": {"a": 7.484}, "sites": [["Sr", "4a", 0, 0, 0], ["Mg", "4c", 0.25, 0.25, 0.25], ["Rh", "16e", 0.6244, 0.6244, 0.6244]], "relaxed_in": "r²SCAN", "starting_structure": "a calculated one from the Alexandria database"}, "ground_state": {"method": "r²SCAN", "program": "dft", "energy_above_hull_meV_per_atom": 94, "magnetic_order": "none"}, "notes_on_the_results": {"notes": ["The mean ε₁ first rises through zero at 1.06 eV, but with an ε₂ of 64 that is too damped to count as a plasmon. The lowest zero that is sharp, or has little loss, is the plasmon at 9.59 eV.", "Up to 8 eV, the mean ε₂ of the transitions between bands has local peaks of 70 at 1.2 eV and 5.5 at 5.2 eV. It is already over 1 at 0.3 eV, the lowest energy that is looked at, so no onset is given. A clear window, in which it stays under 1 just above the plasmon, is looked for only where the plasmon lies under 5 eV.", "Between 0.5 and 5 eV, a small sphere of it in water absorbs with its most prominent peak at 4.59 eV, where its cross-section for each volume is 104 μm² per μm³ and ε is −2.2 + 4.3i. The sphere's plasmon needs ε₁ near −3.5 and a small ε₂."]}, "run_times": {"this_property": ["r²SCAN single point with independent-particle optics (6 atoms, 8×8×8 k-mesh, 103 bands, k·p interpolation between the k-points): 31 s on 4 vCPUs (Intel Xeon)."]}}